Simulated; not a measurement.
{"formula": "Ba5Pu2O12", "space_group": "P-1", "property": "refractive index and optical absorption", "method": {"name": "r²SCAN by independent particles, moved to HSE06's gap, without excitons, local fields, phonons or spin–orbit coupling", "program": "dft", "known_error": "We have no test on magnets, and in our tests on 54 other crystals with direct gaps over 1.2 eV, it missed the refractive index measured below the gap by 3% on average."}, "notes": ["In a magnet one shift for all transitions is crude, and those within an ion's own shell, which colour many such crystals, are missing. With Pu, spin–orbit coupling could lower the edge by anything from almost nothing to about 1.2 eV, and no value from this spectrum is corrected for that. If p, d or f levels of Pu form a band edge, spin–orbit coupling mixes them, which can brighten a weak or forbidden transition, though not one that parity forbids. r²SCAN misplaces the f levels of Pu, so the transitions from or to them are unreliable.", "Spin–orbit coupling, which is left out, splits a partly filled f shell, and may change the gap and this spectrum markedly.", "The onsets share the error of HSE06's gap. We have no test on such magnets, and in our tests on four magnetic dioxides of actinides HSE06 missed the measured gap by 0.3 eV on average.", "Coordinates of k are in the reciprocal axes of the conventional cell.", "The remaining notes are on the crystal's structure and ground state.", "A partly filled 5f shell has several states in r²SCAN, and a calculation can end in one that is up to 0.1 eV per atom above the lowest, with another gap and another ranking of the magnetic orders.", "r²SCAN puts the filled 5f levels of plutonium too high and the empty ones too low, so the real gap may be much wider than r²SCAN's, as it was by 1.5 to 2 eV in our tests of three dioxides.", "With spin–orbit coupling a gap in r²SCAN is usually too narrow, so it needn't be nearer the real one than the gap without.", "r²SCAN can choose the wrong magnetic order, or give one to a crystal that really has none."], "caution": "The crystal's structure or ground state is in some doubt; see the notes after the results.", "values": {"refractive_index_at_long_wavelengths": 2.03, "electronic_permittivity": 4.12, "refractive_index_at_589_nm": 2.11, "refractive_index_at_589_nm_by_polarisation": {"at 47° from b": 2.09, "at 30° from a": 2.11, "at 13° from c": 2.14}, "birefringence_at_long_wavelengths": 0.039, "birefringence_at_589_nm": 0.044, "abbe_number": 15, "onset_of_direct_absorption_at_1_per_μm_eV": 3.42, "onset_above_band_gap_eV": 0.05, "onset_of_direct_absorption_at_10_per_μm_eV": 3.53, "direct_absorption_at_589_nm_per_μm": 0, "efficiency_of_an_ideal_solar_cell_0.5_μm_thick_by_direct_absorption_percent": 1.5}, "structure": {"cell": {"a": 6.019, "b": 6.836, "c": 9.145, "alpha": 95.49, "beta": 91.75, "gamma": 103.31}, "sites": [["Ba", "1a", 0, 0, 0], ["Ba", "2i", 0.2202, 0.2286, 0.4935], ["Ba", "2i", 0.3237, 0.6805, 0.2138], ["Pu", "2i", 0.3131, 0.7795, 0.7281], ["O", "2i", 0.0075, 0.3771, 0.2953], ["O", "2i", 0.2216, 0.0527, 0.7601], ["O", "2i", 0.2913, 0.7494, 0.9407], ["O", "2i", 0.2996, 0.8137, 0.5145], ["O", "2i", 0.3594, 0.0696, 0.2424], ["O", "2i", 0.433, 0.5282, 0.6753]], "relaxed_in": "r²SCAN", "starting_structure": "a calculated one from the Alexandria database"}, "ground_state": {"method": "r²SCAN", "program": "dft", "energy_above_hull_meV_per_atom": 61, "magnetic_order": "antiferromagnetic", "kind_of_order_is_decided_in_this_method": false}, "notes_on_the_results": {"notes": ["Every transition is moved up by 1.17 eV, which makes the least direct gap 3.42 eV, as in HSE06. The band gap in HSE06 is 3.37 eV, and without phonons nothing is absorbed between the two.", "The transition across r²SCAN's least direct gap, at the zone-boundary point k = (0.5, −0.5, 0), is forbidden or nearly so: its Kane energy 2|p|²/m is under 0.01 eV. The first transition at that point whose mean Kane energy is 1 eV or more lies 2.52 eV higher.", "The polarisations' onsets lie close together: their spread, from where one reaches 1 per μm to where all do, is 0.02 eV.", "Up to 10 eV, the mean ε₂, smoothed by 0.1 eV, has 5 peaks, of which the lowest in energy and the most prominent are 3.7 at 4.0 eV, 5.2 at 6.2 eV, 4.7 at 6.8 eV and 4.5 at 7.6 eV.", "The remaining notes are on the crystal's structure and ground state.", "The ground state's moments on plutonium are the spins alone, without the orbital moments that spin–orbit coupling brings. The real moments on plutonium, and their order, may be quite different, or they may vanish.", "The magnetic order is undecided, since the lowest states are too close to rank with confidence.", "The gap depends on the order: in r²SCAN and on the same k-points, another state, with a net moment of 2.0 μB per formula unit, has a gap that is 0.07 eV narrower."]}, "run_times": {"this_property": ["HSE06 single point with band energies, 2 runs (19 atoms, 24 k-points, bands at 5 k-points, spin-polarised): 7.3 to 13 min each on 16 vCPUs.", "PBEsol+U single point, 2 runs (19 atoms, 8 k-points, spin-polarised): 33 to 34 s each on 4 vCPUs (Intel Xeon).", "PBEsol+U search for the lowest filling of the orbitals (19 atoms, 8 k-points, spin-polarised, light settings): 23 s on 4 vCPUs (Intel Xeon).", "r²SCAN single point with independent-particle optics, 2 runs (19 atoms, 120 k-points, spin-polarised): 4.2 min (1 k-point for the optics, 80 empty bands) and 22 min (120 empty bands, k·p interpolation between the k-points) on 16 vCPUs.", "Together these used 12 vCPU-hours."]}}